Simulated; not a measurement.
{"formula": "YZnPO", "space_group": "R-3m", "property": "self-trapping of a carrier as a small polaron", "of": {"carrier": "electron"}, "method": {"name": "r²SCAN supercell at one k-point, searched from several distortions in PBEsol, with the carrier's self-interaction avoided by taking its energy from an orbital of the distorted, neutral cell and its forces from a run with a twentieth of it, and corrected for the cell's size", "program": "VASP 6.6.1, with our DFT code for the permittivities, and pydefect 0.10.1 for the correction", "known_error": "In 34 cases in oxides and halides, of which only three were free holes, it agreed with measurement on whether a carrier traps itself."}, "notes": ["The remaining notes are on the crystal's structure and ground state.", "The gap in r²SCAN is typically 20 to 30% too narrow, by our tests."], "caution": "Some of these results are doubtful; see the notes after them.", "values": {"trapping_energy_eV": null}, "structure": {"cell": {"a": 3.875, "c": 30.299}, "sites": [["Y", "6c", 0, 0, 0.1203], ["Zn", "6c", 0, 0, 0.3037], ["P", "6c", 0, 0, 0.3877], ["O", "6c", 0, 0, 0.1945]], "relaxed_in": "r²SCAN", "starting_structure": "a calculated one from the Materials Project"}, "ground_state": {"method": "r²SCAN", "program": "our DFT code", "energy_above_hull_meV_per_atom": 0, "magnetic_order": "none"}, "notes_on_the_results": {"notes": ["The supercell has 56 atoms, and its images lie 10.3 Å apart. In that cell, at one mean-value k-point, away from Γ, VASP relaxed three starting distortions with PBEsol. In r²SCAN, at that k-point, the undistorted cell's lowest empty orbital is 42% on Y, 40% on Zn, 11% on O and 7% on P, counting only what lies within spheres about the atoms, which would miss much of it if it is s-like. The electron's level is the energy of the lowest empty orbital of the distorted, neutral cell.", "Self-trapping energy: not settled, since from one starting structure its level reached the other band edge, which a semilocal gap puts too near, and the method can't follow it there.", "No starting structure that finished left the electron localised.", "The remaining notes are on the crystal's structure and ground state.", "Learned potentials relaxed some other structures of this formula and put them higher, and DFT didn't calculate them, so one may still be lower."]}, "run_times": {"this_property": ["Our DFT code, r²SCAN single point (8 atoms, 100 k-points): 6 s on 4 vCPUs (AMD EPYC).", "Our DFT code, r²SCAN DFPT Γ-point phonons, permittivity and Born charges with their ground state (8 atoms, 121 k-points, further k-points of its own for the field's response): 25 s on 16 vCPUs (AMD EPYC)."]}}